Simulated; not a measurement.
{"formula": "Zr2Ta4In3C3", "space_group": "C2/c", "property": "electric field gradients and quadrupole couplings", "method": {"name": "r²SCAN", "program": "dft", "known_error": "In our tests on 74 crystals, 83 quadrupole couplings of various elements lay typically 10% from the measured ones, and within 25% four times in five, though small ones can be far off."}, "notes": ["The gradients are for atoms at rest. Vzz is the tensor's principal value of largest size. A coupling is the size of eQVzz/h, for the isotope's tabulated quadrupole moment Q (Stone, IAEA, INDC(NDS)-0833, 2021). A site's number counts its element's sites in the structure's order.", "Spin–orbit coupling is left out, which can move the gradients at and beside Ta and In. In our tests it moved some heavy elements' by next to nothing, and Bi's in Bi₂Se₃ by over half."], "caution": "Some of these results are doubtful; see the notes after them.", "values": {"sites": {"Zr": {"Vzz_1e21_V_per_m2": 3.87, "asymmetry": 0.47, "isotope": "91Zr", "quadrupole_coupling_size_MHz": 16.5, "highest_NQR_line_MHz": 4.75}, "Ta1": {"Vzz_1e21_V_per_m2": 10.5, "asymmetry": 0.4, "isotope": "181Ta", "quadrupole_coupling_size_MHz": 806, "highest_NQR_line_MHz": 170}, "Ta2": {"Vzz_1e21_V_per_m2": 10.5, "asymmetry": 0.4, "isotope": "181Ta", "quadrupole_coupling_size_MHz": 803, "highest_NQR_line_MHz": 169}, "In1": {"Vzz_1e21_V_per_m2": -20.6, "asymmetry": 0.22, "Vzz_axis": "at 36° to its shortest bond (to Ta)", "isotope": "115In", "quadrupole_coupling_size_MHz": 385, "highest_NQR_line_MHz": 63.9}, "In2": {"Vzz_1e21_V_per_m2": -20.8, "asymmetry": 0.25, "Vzz_axis": "at 36° to its shortest bond (to Ta)", "isotope": "115In", "quadrupole_coupling_size_MHz": 388, "highest_NQR_line_MHz": 64.3}, "C1": {"Vzz_1e21_V_per_m2": 0.53, "asymmetry": 0.25}, "C2": {"Vzz_1e21_V_per_m2": 0.32, "asymmetry": 0.99}}}, "structure": {"cell": {"a": 9.63, "b": 5.553, "c": 14.974, "beta": 102.51}, "sites": [["Zr", "8f", 0.0496, 0.0812, 0.9079], ["Ta", "8f", 0.1102, 0.4101, 0.0799], ["Ta", "8f", 0.2263, 0.4195, 0.4199], ["In", "4e", 0, 0.555, 0.25], ["In", "8f", 0.1813, 0.0968, 0.2516], ["C", "4c", 0.25, 0.25, 0], ["C", "8f", 0.0856, 0.2562, 0.4999]], "relaxed_in": "r²SCAN", "starting_structure": "a calculated one from the Open Quantum Materials Database"}, "ground_state": {"method": "r²SCAN", "program": "dft", "energy_above_hull_meV_per_atom": 21, "magnetic_order": "none"}, "notes_on_the_results": {"notes": ["By Löwdin's projections, In1's p orbital along the axis of Vzz holds 1.02 electrons, and the two across it 0.66 each on average; In2's p orbital along the axis of Vzz holds 1.02 electrons, and the two across it 0.67 each on average. These counts move charge from anions to cations, so they compare only between sites with like neighbours, and to about 0.03 electron. In our tests such counts followed large changes of a gradient, but not always those of about 10%.", "At Zr, Ta1, Ta2, C1 and C2, a coarser mesh of k-points may change the gradient by up to a quarter, or by 0.04 × 10²¹ V/m² where it is small.", "Where the asymmetry is near 1, Vzz's sign and axis say little."]}, "run_times": {"this_property": ["r²SCAN single point with electric field gradients, 2 runs (24 atoms): 30 s (243 k-points) and 65 s (540 k-points) on 16 vCPUs (Intel Xeon).", "r²SCAN single point (24 atoms, 243 k-points): 48 s on 16 vCPUs (Intel Xeon).", "Together these used 38 vCPU-minutes."]}}